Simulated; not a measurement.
{"formula": "Nb6RhSn", "space_group": "Pm-3", "property": "Bader charges", "method": {"name": "r²SCAN, with Bader's analysis of the density", "program": "our DFT code", "known_error": "In our tests on over 100 crystals, our DFT code's and VASP's mean charges of an element differed by 0.01 e in the median, and by about 0.3 e at most, in perchlorates, where our DFT code's match a calculation with all the electrons."}, "notes": ["A Bader charge is not an oxidation state: in a salt it's usually smaller, and in an alloy it also counts how the atoms share the space.", "Our own script averages the atoms' charges, and gives any maximum of the density on a bond between two like atoms of a non-metal or metalloid to those atoms.", "Electrons between the atoms, as in an electride, count as an atom's unless the density has a maximum there.", "The values leave out spin–orbit coupling."], "values": {"mean_charges_e": {"Nb": 0.45, "Rh": -1.65, "Sn": -1.04}, "mean_basin_volumes_Å3": {"Nb": 16.5, "Rh": 21.3, "Sn": 22.0}}, "structure": {"cell": {"a": 5.223}, "sites": [["Nb", "6f", 0.2421, 0, 0.5], ["Rh", "1a", 0, 0, 0], ["Sn", "1b", 0.5, 0.5, 0.5]], "relaxed_in": "r²SCAN", "starting_structure": "a calculated one from the Open Quantum Materials Database"}, "ground_state": {"method": "r²SCAN", "program": "our DFT code", "energy_above_hull_meV_per_atom": 52, "magnetic_order": "none"}, "run_times": {"this_property": ["Our DFT code, r²SCAN single point with Bader charges (8 atoms, 686 k-points): 15 s on 4 vCPUs (AMD EPYC)."]}}